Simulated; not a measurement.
{"material": "amorphous Hf₀.₉Mg₀.₁O₁.₉ on 4H-SiC", "family": "amorphous insulators on GaN and silicon carbide", "design": {"channel": "4H-SiC", "host": "Hf", "guest": "Mg", "share": 0.1, "nitrogen": 0}, "what": "band alignment of amorphous Hf₀.₉Mg₀.₁O₁.₉ on 4H-SiC(0001)", "method": "The line-up is the mean of 10 stacks in r²SCAN, and the insulator's edges are the median of 6 vibrating cells in dielectric-dependent PBE0. All were quenched with the learned potential PET-MAD. The channel's edges are HSE06's, with spin–orbit coupling. The code is our DFT code, but for the channel's lattice and spin–orbit shift and the permittivity, which are VASP's. The interfaces are abrupt, with no interlayer. A stack has a gap if r²SCAN gives it over 0.3 eV at its one k-point. The others are averaged in, and the barriers are unsound if they are the majority. The optical permittivity is from r²SCAN in VASP.", "check_against_measurements": {"summary": "Barriers for holes were compared with 18 photoemission values from three groups, mostly of simple oxides on GaN. A change of insulator within one group's values was 0.63 eV off, against 1.03 eV for predicting no change, but among the metal oxides alone it was hardly better than predicting no change. Barriers for electrons failed the same check (1.6 eV off, no better than no change), and oxynitrides, the interface's own dipole and the other properties are unchecked.", "properties": {"barrier for holes": {"bar": "missed, with an error in a change of 0.63 eV, where 0.5 was allowed and predicting no change gives 1.03", "least_change_taken_as_resolved": "0.65 eV"}}, "failed": {"barrier for electrons": "an error in a change of 1.63 eV, against a bar of 0.50 and 1.60 for predicting no change"}}, "known_limit": "Against 12 measured cases on GaN and SiC, ten of this method's conduction edges were within about 0.8 eV, as often high as low. MgO's was about 3 eV too low, and that of an oxide of Al and Ti 1.5 eV too high. So a change in the barrier for electrons between insulators was no better than predicting none.", "caveats": ["By our own rule, a cell is partly crystallised if its cations' strongest Bragg peak is over half a perfect crystal's. Glassy ones have 0.15 to 0.4 of it, and some lie between.", "The hybrid's gaps of these glasses can miss those of real films by about 2 eV either way. Silica's is 9.9 eV against a measured 8.9 (Afanas'ev and Stesmans, 2000), and MgO's barriers on GaN are 2.3 eV for holes and 0.1 for electrons, against a measured 1.2 and 2.8 (Supardan and colleagues, 2019)."], "against_photoemission": "This very pair wasn't compared. In the check's HfO₂ on 4H-SiC, the insulator's conduction edge over the channel's valence edge is 0.23 eV above one group's measured value, and the barrier for holes is 0.57 eV above one group's measured value. This design may miss by another amount.", "percent_of_stacks_with_a_gap": 100.0, "channel_gap_ev": 3.137, "values": {"electron_barrier_ev": 0.747, "hole_barrier_ev": 2.107, "insulator_gap_ev": 5.992, "density_g_cm3": 8.674, "optical_permittivity": 4.077}, "standard_errors_of_sampling": {"electron_barrier_ev": 0.116, "hole_barrier_ev": 0.103, "insulator_gap_ev": 0.085, "density_g_cm3": 0.077, "optical_permittivity": 0.036}, "partly_crystallised_but_counted_with_the_rest": {"stacks": "2 of 10", "cells_of_the_glass": "0 of 6"}, "definitions": "The barrier for holes is the channel's valence edge less the insulator's, and that for electrons is the insulator's conduction edge less the channel's. By our own rule, the glass's valence edge passes over one filled level for every 20 anions, which in oxides usually puts it 0.2 to 0.7 eV under the highest, and with nitrogen can put it further. Its conduction edge passes over up to as many empty levels that are spread over fewer than ten atoms.", "run_times": ["r²SCAN and HSE06 on the channel's crystal in our DFT code (8 atoms): 8 s on 16 vCPUs (Intel Xeon).", "melt, quench and vibrations of the glass with PET-MAD, 6 runs (104 atoms): 1,799 to 2,653 s each on 4 vCPUs (AMD EPYC).", "r²SCAN relaxation of the glass in our DFT code, 6 runs (104 atoms): 200 to 712 s each on 16 vCPUs (AMD EPYC).", "levels of the glass in our DFT code, once with HSE06 and twice with dielectric-dependent PBE0, 6 runs (104 atoms): 451 to 629 s each on 16 vCPUs (AMD EPYC).", "melt and quench of the insulator on the channel with PET-MAD, 10 runs (273 atoms): 1,265 to 5,792 s each on 16 vCPUs (AMD EPYC).", "r²SCAN relaxation of the stack in our DFT code, 10 runs (369 atoms): 185 to 713 s each on 16 vCPUs (AMD EPYC, Intel Xeon)."]}